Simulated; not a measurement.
{"formula": "Hf2ON2", "space_group": "P2_1/c", "property": "electric field gradients and quadrupole couplings", "method": {"name": "r²SCAN", "program": "dft", "known_error": "In our tests on 74 crystals, 83 quadrupole couplings of various elements lay typically 10% from the measured ones, and within 25% four times in five, though small ones can be far off."}, "notes": ["The gradients are for atoms at rest. Vzz is the tensor's principal value of largest size. A coupling is the size of eQVzz/h, for the isotope's tabulated quadrupole moment Q (Stone, IAEA, INDC(NDS)-0833, 2021). A site's number counts its element's sites in the structure's order.", "Spin–orbit coupling is left out, which can move the gradients at and beside Hf. In our tests it moved some heavy elements' by next to nothing, and Bi's in Bi₂Se₃ by over half.", "The remaining notes are on the crystal's structure and ground state.", "The gap in r²SCAN is typically 20 to 30% too narrow, by our tests."], "caution": "Some of these results are doubtful; see the notes after them.", "structure": {"cell": {"a": 5.815, "b": 6.657, "c": 6.022, "beta": 91.88}, "sites": [["Hf", "4e", 0.2313, 0.1304, 0.3913], ["Hf", "4e", 0.2553, 0.6217, 0.4178], ["O", "4e", 0.3451, 0.6134, 0.0838], ["N", "4e", 0.0101, 0.6271, 0.7372], ["N", "4e", 0.3688, 0.1355, 0.0847]], "relaxed_in": "r²SCAN", "starting_structure": "a calculated one from the Materials Project"}, "values": {"sites": {"Hf1": {"Vzz_1e21_V_per_m2": 32.8, "asymmetry": 0.17, "isotope": "177Hf", "quadrupole_coupling_size_MHz": 2671, "highest_NQR_line_MHz": 571}, "Hf2": {"Vzz_1e21_V_per_m2": 9.32, "asymmetry": 0.98, "isotope": "177Hf", "quadrupole_coupling_size_MHz": 759, "highest_NQR_line_MHz": 146}, "O": {"Vzz_1e21_V_per_m2": -1.75, "asymmetry": 0.15, "isotope": "17O", "quadrupole_coupling_size_MHz": 1.08, "highest_NQR_line_MHz": 0.324}, "N1": {"Vzz_1e21_V_per_m2": -1.96, "asymmetry": 0.34, "Vzz_axis": "at 30° to its shortest bond (to Hf)", "isotope": "14N", "quadrupole_coupling_size_MHz": 0.968, "highest_NQR_line_MHz": 0.808}, "N2": {"Vzz_1e21_V_per_m2": 0.4, "asymmetry": 0.9, "Vzz_axis": "at 67° to its shortest bond (to Hf)", "isotope": "14N", "quadrupole_coupling_size_MHz": 0.197, "highest_NQR_line_MHz": 0.192}}}, "ground_state": {"method": "r²SCAN", "program": "dft", "energy_above_hull_meV_per_atom": 94, "magnetic_order": "none"}, "notes_on_the_results": {"notes": ["By Löwdin's projections, N1's p orbital along the axis of Vzz holds 1.49 electrons, and the two across it 1.43 each on average; N2's p orbital along the axis of Vzz holds 1.42 electrons, and the two across it 1.43 each on average. These counts move charge from anions to cations, so they compare only between sites with like neighbours, and to about 0.03 electron. In our tests an imbalance of under 0.2 electron followed the gradient poorly.", "Where the asymmetry is near 1, Vzz's sign and axis say little.", "The remaining notes are on the crystal's structure and ground state.", "The crystal lies 94 meV per atom above another structure of this formula, one from the Materials Project in space group P1."]}, "run_times": {"this_property": ["r²SCAN single point with electric field gradients (20 atoms, 168 k-points): 13 s on 16 vCPUs (Intel Xeon).", "r²SCAN single point (20 atoms, 168 k-points): 11 s on 16 vCPUs (AMD EPYC).", "Together these used 6.4 vCPU-minutes."]}}